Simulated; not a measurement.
{"formula": "Eu2Co3O8", "space_group": "C2/m", "property": "relaxed structure and formation energy", "method": {"name": "r²SCAN+U (U = 2.3 eV on Co)", "program": "dft", "known_error": "On oxides and halides with a U in our tests, it missed measured formation enthalpies by 0.03 eV per atom and volumes by 1% on average. Its competing phases and elements may have used any of our builds. Put on one zero, their energies agreed within 0.13 meV per atom in nine of ten, but about one magnetic run in fifty ended in another state."}, "notes": ["A learned potential took the relaxation's first steps, and DFT finished it. No distortion of lower symmetry was looked for, except any that an order of spins or orbitals brings, so the crystal may be unstable against one.", "The hull is built from a list of measured and predicted phases of these elements, in the same method. Most of those were relaxed by a learned potential and then loosely by DFT, which in a few left the potential's cell as it was.", "The energies of the metals with a U, and of O₂, F₂ and Cl₂, each have a shift that is fitted to measured formation enthalpies.", "A label such as Co1 counts that element's sites, in the structure's order.", "The formation energy is relative to distorted bcc Eu (antiferromagnetic in r²SCAN), Co's fitted energy and O₂'s fitted energy.", "Our list of phases has no other structure of this formula, so none was compared.", "r²SCAN puts Eu's filled 4f levels too high, which narrows the gap of a compound of divalent Eu or closes it, and its volume can be 5% too small. It also binds trivalent Eu too weakly, by about 0.6 eV for each Eu atom beyond its usual error, in our test against measurement.", "Its gap is called direct or indirect in the zone of the magnetic cell, which is twice as large as the crystal's primitive cell and folds its bands.", "Beside the open 4f shell of trivalent Ce, Eu or Yb, the gap in r²SCAN+U usually opens at the 4f levels, and was 4 to 8 times too narrow in our tests on five oxides.", "r²SCAN+U can choose the wrong magnetic order, or give one to a crystal that really has none."], "caution": "Some of these results are doubtful; see the notes after them.", "structure": {"cell": {"a": 10.901, "b": 5.83, "c": 4.959, "beta": 109.71}, "sites": [["Eu", "4i", 0.2788, 0, 0.8167], ["Co", "2a", 0, 0, 0], ["Co", "4h", 0, 0.2512, 0.5], ["O", "4i", 0.0956, 0, 0.4024], ["O", "4i", 0.3954, 0, 0.5389], ["O", "8j", 0.1011, 0.2192, 0.898]], "relaxed_in": "r²SCAN+U (U = 2.3 eV on Co)", "before_relaxation": {"source": "a guess, made by putting other elements into another crystal's structure, and relaxing or resizing it with learned potentials", "space_group": "C2/m", "cell": {"a": 10.947, "b": 5.822, "c": 4.961, "beta": 110.32}, "sites": [["Eu", "4i", 0.2778, 0, 0.8232], ["Co", "2a", 0, 0, 0], ["Co", "4h", 0, 0.2546, 0.5], ["O", "4i", 0.0946, 0, 0.4019], ["O", "4i", 0.3963, 0, 0.5319], ["O", "8j", 0.1007, 0.2205, 0.8934]]}}, "values": {"formation_energy_eV_per_atom": -1.905, "energy_above_hull_meV_per_atom": 70, "band_gap_eV": 0.57, "gap_is_direct": false, "least_direct_gap_eV": 0.59, "density_g_per_cm3": 6.81, "volume_Å3_per_atom": 11.41, "magnetic_order": "antiferromagnetic", "kind_of_order_is_decided_in_this_method": false, "net_moment_μB_per_formula_unit": 0.0, "dimensions_of_bonding": 3, "is_polar": false, "nearest_neighbours_Å": {"Co–O": 1.87, "Eu–O": 2.17}, "neighbours": {"Eu": "6 O at 2.17 to 2.46 Å [EuO₆ trigonal prism]", "Co1": "6 O (4 at 1.87 and 2 at 1.91 Å) [CoO₆ octahedron, angles 83 to 97°]", "Co2": "6 O (2 at 1.89, 2 at 1.92 and 2 at 1.95 Å) [CoO₆ octahedron, angles 80 to 99°]", "O1": "3 Co (1 at 1.91 and 2 at 1.95 Å) and 1 Eu at 2.33 Å", "O2": "2 Co at 1.89 Å (100° apart) and 1 Eu at 2.17 Å", "O3": "2 Co at 1.87 and 1.92 Å (99° apart) and 2 Eu at 2.27 and 2.46 Å"}, "shortest_distances_of_other_pairs_Å": {"Co–Co": 2.88, "Eu–Co": 3.26, "Eu–Eu": 3.6}, "lowest_mixture_of_other_formulas": [{"formula": "Co3O4", "space_group": "Fd-3m", "share_of_atoms": 0.538, "formation_energy_eV_per_atom": -1.309, "structure_is_from": "the Materials Project"}, {"formula": "EuO2", "space_group": "C2/m", "share_of_atoms": 0.462, "formation_energy_eV_per_atom": -2.752, "structure_is_by_analogy": true}], "energy_above_that_mixture_meV_per_atom": 70}, "notes_on_the_results": {"notes": ["Through its 6 O, Eu shares edges with 2 Eu and 3 Co, and corners with 7 Co. Through its 6 O, Co1 shares edges with 2 Eu and 4 Co, and corners with 6 Eu. Through its 6 O, Co2 shares edges with 2 Eu and 4 Co, and corners with 4 Eu.", "The relaxed crystal is itself among the listed phases, one built by analogy with a form of Ca₂Co₃O₈.", "Its Eu has a moment of about 6 μB, which marks it as trivalent, or nearly so. The real trivalent ion has no moment in its ground state, since its orbital moment, which is left out here, cancels its spin. r²SCAN+U also puts its one empty majority-spin 4f level at or just above the Fermi level, which closes any real gap or makes it far too narrow.", "The magnetic order is undecided, since the lowest states are too close to rank with confidence.", "The gap depends on the order: in r²SCAN+U and on the same k-points, another state, with a net moment of 13.0 μB per formula unit, has a gap that is 0.22 eV narrower.", "Occupations of the d shells' natural orbitals, out of 1 for each spin, with U = 2.3 eV on Co: Co1, majority 1.00 × 3, 0.54, 0.50 and minority 0.99 × 2, 0.51, 0.33, 0.23; Co2, 0.99 × 2, 0.97, 0.34, 0.33 in both spins.", "The electrons with a U may settle in several states, and this is the lowest that a search found in this cell."]}, "run_times": {"relaxation_and_ground_state": ["The learned potential PET-OMat, first guess at the structure, which DFT may not use (13 atoms): 9 s on 4 vCPUs (Intel Xeon).", "r²SCAN+U single point, 12 runs (spin-polarised): from 19 s (13 atoms, 60 k-points) to 46 s (13 atoms, 135 k-points, light settings) on 4 vCPUs, summing to 6.8 min.", "r²SCAN+U single point, 22 runs (spin-polarised): from 11 s (13 atoms, 150 k-points, light settings) to 3.0 min (13 atoms, 189 k-points, light settings) on 16 vCPUs, summing to 14 min.", "r²SCAN+U search for the lowest filling of the orbitals, 3 runs (spin-polarised, light settings): from 88 s (26 atoms, 12 k-points) to 11 min (13 atoms, 24 k-points) on 4 vCPUs, summing to 18 min.", "r²SCAN+U single point, 3 runs (13 atoms, 60 k-points, spin-polarised): 9.0 to 11 min each on 4 vCPUs, summing to 30 min.", "r²SCAN+U relaxation (13 atoms, 135 k-points, spin-polarised, 7 steps): 28 s on 16 vCPUs (AMD EPYC).", "r²SCAN+U single point with band energies, 2 runs (26 atoms, 162 k-points, spin-polarised): 98 s (bands at 151 k-points) and 2.6 min (bands at 44 k-points) on 16 vCPUs.", "Together these used 8.6 vCPU-hours."]}}